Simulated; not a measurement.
{"formula": "Cu2BeSnS4", "space_group": "I-42m", "property": "refractive index and optical absorption", "method": {"name": "r²SCAN by independent particles, moved to HSE06's gap, without excitons, local fields, phonons or spin–orbit coupling", "program": "dft", "known_error": "In our tests on 54 crystals with direct gaps over 1.2 eV, it missed the refractive index measured below the gap by 3% on average, while Abbe numbers were about a quarter too high, and absorption near the edge was often only half the measured."}, "notes": ["The onsets share the error of HSE06's gap. In our tests on 80 compounds of Cu or Ag, HSE06 missed the measured gap by 0.35 eV on average, and was usually too narrow.", "The remaining notes are on the crystal's structure and ground state.", "The ground state's two gaps alone don't show whether spin–orbit coupling has inverted the bands.", "r²SCAN puts Cu's and Ag's filled d levels too high, so such a compound's gap is typically 0.6 to 1.1 eV too narrow, and can close."], "caution": "Some of these results are doubtful; see the notes after them.", "structure": {"cell": {"a": 5.23, "c": 10.708}, "sites": [["Cu", "4d", 0, 0.5, 0.25], ["Be", "2a", 0, 0, 0], ["Sn", "2b", 0, 0, 0.5], ["S", "8i", 0.2243, 0.2243, 0.1255]], "relaxed_in": "r²SCAN", "starting_structure": "a calculated one, made by putting other elements into a structure from the Materials Project or the Crystallography Open Database and relaxing it with the learned potential PET-OMat"}, "values": {"refractive_index_at_long_wavelengths": 2.75, "electronic_permittivity": 7.56, "refractive_index_at_589_nm": 2.97, "refractive_index_at_589_nm_by_polarisation": {"across c": 2.94, "along c": 3.04}, "birefringence_at_long_wavelengths": 0.02, "birefringence_at_589_nm": 0.097, "abbe_number": null, "onset_of_direct_absorption_at_1_per_μm_eV": 1.16, "onset_above_band_gap_eV": 0.01, "onset_of_direct_absorption_at_10_per_μm_eV": 2.12, "direct_absorption_at_589_nm_per_μm": 9.6, "efficiency_of_an_ideal_solar_cell_0.5_μm_thick_by_direct_absorption_percent": 32.4}, "ground_state": {"method": "r²SCAN", "program": "dft", "energy_above_hull_meV_per_atom": 26, "magnetic_order": "none"}, "notes_on_the_results": {"notes": ["Every transition is moved up by 0.82 eV, which makes the least direct gap 1.16 eV, as in HSE06. That is also its band gap.", "The transition across r²SCAN's least direct gap, at Γ, is allowed: its Kane energy 2|p|²/m is 1.3 eV, as a mean over polarisations (1.9 across c and 0.00 along c). That is summed over the 2 transitions within about 0.03 eV of the lowest.", "Some polarisation reaches 1 per μm at 1.16 eV, and at 1.45 eV all of them do, a spread of 0.29 eV. By axis, it is first reached at 1.16 eV across c and 1.45 eV along c.", "Up to 8 eV, the mean ε₂, smoothed, has peaks of 3.6 at 3.3 eV, 11 at 5.4 eV and 9.2 at 6.2 eV.", "Light of 589 nm lies above the direct gap, so the index there is the real part of a complex one, which we haven't tested and which can change fast with the wavelength. The mean index doesn't rise from 656 nm to 486, where it is 2.95 and 2.82, so it has no Abbe number.", "Sunlight (AM1.5G) offers 42.1 mA/cm² above the band gap of 1.16 eV, of which a film 500 nm thick on a mirror, with no reflection at its front, absorbs 40.9. With only the radiative loss of a perfect absorber with that gap, a film's efficiency would be 32.4%. That is as uncertain as the absorption near the edge.", "The shift exceeds the gap that it corrects, so the strength of the absorption near the edge is uncertain."]}, "run_times": {"this_property": ["HSE06 single point with band energies (8 atoms, 5×5×5 k-mesh, bands at 1 k-point): 29 s on 16 vCPUs (AMD EPYC).", "r²SCAN single point with independent-particle optics, 2 runs (8 atoms, 245 k-points): 12 s (1 k-point for the optics, 11 empty bands) and 75 s (30 empty bands) on 4 vCPUs (AMD EPYC).", "Together these used 14 vCPU-minutes."]}}